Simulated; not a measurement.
{"formula": "LiAg3Mn2O6", "space_group": "C2/m", "property": "magnetic ground state among collinear orders", "method": {"name": "r²SCAN+U (U = 1.7 eV on Mn)", "program": "dft", "known_error": "On oxides and halides with a U in our tests, it told rightly whether a magnet has a net moment or is an antiferromagnet in 158 of 184, missed measured ordered moments by 0.3 μB on average, and gave an order to 10 of 11 that really have none. Its competing phases and elements may have used any of our builds. Put on one zero, their energies agreed within 0.13 meV per atom in nine of ten, but about one magnetic run in fifty ended in another state."}, "notes": ["The moments are spins alone, and a site's is that within a sphere whose radius is about 0.4 of its atom's shortest bond.", "A label such as O1 counts that element's sites, in the structure's order.", "In our tests on oxides, the gap in r²SCAN with a U missed measured ones by 0.5 eV on average, and was about as often too wide as too narrow."], "caution": "Some of these results are doubtful; see the notes after them.", "values": {"magnetic_order": "antiferromagnetic", "kind_of_order_is_decided_in_this_method": true, "net_moment_μB_per_formula_unit": 0.0, "site_moments_μB": {"Mn": [2.69, -2.69], "O1": [0.04, -0.04], "O2": [0.04, -0.04]}, "list_of_orders": [{"order": "the ground state's order (spins opposed in none of the Mn–Mn pairs at 2.92 Å and all at 6.39 Å)", "energy_meV_per_magnetic_atom": -4.3}, {"order": "parallel spins", "energy_meV_per_magnetic_atom": 0}, {"order": "spins opposed in 1/3 of the Mn–Mn pairs at 2.92 Å and 3/4 at 6.39 Å", "energy_meV_per_magnetic_atom": 6.9}, {"order": "spins opposed in 1/3 of the Mn–Mn pairs at 2.92 Å and all at 6.39 Å", "energy_meV_per_magnetic_atom": 7.2}, {"order": "spins opposed in all of the Mn–Mn pairs at 2.92 Å and half at 6.39 Å", "energy_meV_per_magnetic_atom": 8.5}]}, "structure": {"cell": {"a": 5.062, "b": 8.758, "c": 6.388, "beta": 105.38}, "sites": [["Li", "2a", 0, 0, 0], ["Ag", "2d", 0, 0.5, 0.5], ["Ag", "4h", 0, 0.1688, 0.5], ["Mn", "4g", 0, 0.3333, 0], ["O", "4i", 0.4132, 0, 0.1627], ["O", "8j", 0.1248, 0.1784, 0.838]], "relaxed_in": "r²SCAN+U (U = 1.7 eV on Mn)", "starting_structure": "a calculated one, made by putting other elements into a structure from the Materials Project or the Crystallography Open Database and relaxing it with the learned potential PET-OMat"}, "ground_state": {"method": "r²SCAN+U", "program": "dft", "energy_above_hull_meV_per_atom": 0}, "notes_on_the_results": {"notes": ["By their coarse meshes of k-points, the list's energies can be several meV off.", "Spins are parallel out to 5.84 Å, and opposed in all of the Mn–Mn pairs at 6.39 Å and in all at 7.02 Å. The spins form alternating (001) layers, 6.2 Å apart.", "This is the lowest state found from 13 collinear starts. The list's distances and energies, per Mn, are from rougher runs with fewer k-points, on the structure relaxed from parallel spins. With the full k-points, and relaxed only where that promised a gain, this state lies 4.3 meV per Mn below parallel spins. Relaxing this order promised next to no gain, so its structure is the one to which the parallel start relaxed. The list leaves out further states, from +8.0 up."]}}